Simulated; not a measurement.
{"material": "Fd-3m ZnGa₂O₄(100) on Im-3m Fe(100)", "what": "A dielectric film's permittivity, and the inverse capacitance of its ideal interface, calculated in r²SCAN+rVV10", "check_against_measurements": "The interface capacitance from this method failed its check against measurements, so it is only an ideal, abrupt interface's and shouldn't be taken for a real device's. On six measured capacitors it did worse than guessing, being about 60 m²/F too low for two of amorphous Al₂O₃, for which sapphire stood in, and from 7 too low to 9 too high for the others. The permittivities were far better than guessing, but also missed the bars that were set beforehand: the static one through a few crystals with soft modes, and the electronic one narrowly.", "cell": {"method": "Both lattices are from r²SCAN+rVV10 in VASP, and the electrode is strained to fit the film. This is the pair's smallest fit, whose faces needn't be those that would grow. The learned potential PET-MAD, with D3's dispersion, relaxed 32 placings and chose the endings and how the two lie. The potential has no spin, so it held the electrode rigid, with stand-ins for any Fe or Co. r²SCAN+rVV10 in our DFT code then relaxed the stack to 0.01 eV/Å, within any symmetry that it nearly had, and with the electrode's last 3 Å held where that potential left it. In DFT the electrode started as a ferromagnet. It wasn't searched for unstable modes, and nothing tests whether the two would react.", "film": {"bulk_lattice_lengths_A": [8.322, 8.322, 8.322], "atoms": 77, "thickness_between_outer_atoms_A": 23.2, "plane_at_the_interface_before_relaxing": "2 O and 1 Ga"}, "electrode": {"bulk_lattice_lengths_A": [2.855, 2.855, 2.855], "atoms": 28, "thickness_between_outer_atoms_A": 8.4, "plane_at_the_interface_before_relaxing": "4 Fe", "strain_in_the_plane": "+3.1% and +3.1%"}, "shortest_distance_across": "1.90 Å, from the electrode's Fe to the film's O"}, "with_frozen_ions": {"method": "r²SCAN+rVV10, with electrons and then holes drawn in by a charged sheet over the film. The ions are frozen.", "program": "our DFT code", "no_value": "The gate changed the filling of the film's own levels by more than our limit, which is 2% of the added carriers, with both electrons and holes. That says nothing of a real stack's leakage, since this functional's gaps are too narrow and the levels may belong to the film's cut faces."}, "bulk_crystal": {"method": "The dielectric response of the film's bulk crystal in r²SCAN+rVV10, along the film's normal, at 0 K and in a fixed cell", "program": "our DFT code", "known_error": "Against measurements, the electronic value was 5% too high on average (41 crystals). The static one was a median of 5% off (43), but up to 60% too high where a mode is soft, and over three times too high in rutile.", "pressure_at_this_lattice_GPa": -1.0, "static_permittivity": 10.5, "electronic_permittivity": 3.87}, "structure": {"about": "As relaxed above. The first 77 atoms are the film's.", "cell_in_the_plane_A": [[5.885, 0.0], [0.0, 5.885]], "symbols": "O Ga O Zn O O Ga Ga O O Zn O O Ga Ga O O Zn O O Ga Ga O O Zn O O Ga Ga O O Zn O O Ga Ga O O Zn O O Ga Ga O O Zn O O Ga Ga O O Zn O O Ga Ga O O Zn O O Ga Ga O O Zn O O Ga Ga O O Zn O Ga O Fe Fe Fe Fe Fe Fe Fe Fe Fe Fe Fe Fe Fe Fe Fe Fe Fe Fe Fe Fe Fe Fe Fe Fe Fe Fe Fe Fe", "positions_A": "4.22 0.27 38.83; 2.86 1.23 38.38; 1.49 2.30 38.45; 5.30 -0.05 37.35; 2.89 4.11 36.50; 2.98 1.47 36.44; 1.40 2.88 36.65; 4.28 2.89 36.19; 5.76 1.56 36.30; 5.78 4.20 36.41; 2.92 5.69 35.37; 4.54 2.89 34.32; 1.30 2.87 34.48; 0.03 4.33 34.33; 0.02 1.40 34.34; 1.33 5.80 34.25; 4.56 5.79 34.25; 2.86 2.86 33.29; 0.00 1.25 32.35; 0.01 4.48 32.34; 4.41 -0.08 32.27; 1.46 -0.08 32.24; 2.93 4.47 32.16; 2.93 1.25 32.17; -0.01 2.86 31.22; 1.60 -0.08 30.27; 4.27 -0.08 30.28; 2.94 1.39 30.19; 2.94 4.34 30.18; 4.27 2.86 30.09; 1.60 2.86 30.09; -0.01 -0.08 29.15; 2.94 4.20 28.20; 2.94 1.53 28.20; 1.47 2.86 28.11; 4.41 2.86 28.11; -0.01 1.53 28.02; -0.01 4.20 28.02; 2.94 -0.08 27.08; 4.55 2.86 26.13; 1.33 2.86 26.13; 0.00 4.34 26.04; -0.01 1.39 26.04; 1.33 -0.08 25.94; 4.55 -0.08 25.94; 2.94 2.86 25.01; 0.00 1.26 24.06; 0.00 4.47 24.06; 4.41 -0.08 23.96; 1.47 -0.08 23.96; 2.94 4.47 23.88; 2.94 1.26 23.87; 0.00 2.86 22.92; 1.61 -0.08 21.98; 4.27 -0.08 21.98; 2.94 1.40 21.89; 2.94 4.33 21.90; 4.28 2.87 21.79; 1.60 2.87 21.79; 0.00 5.75 20.86; 2.94 4.19 19.90; 2.94 1.55 19.92; 1.46 2.88 19.80; 4.42 2.88 19.80; 5.88 1.50 19.77; 5.88 4.19 19.67; 2.94 -0.05 18.87; 4.57 2.78 17.82; 1.31 2.78 17.82; 5.88 4.29 17.56; 5.88 1.28 17.86; 1.35 5.78 17.60; 4.53 5.78 17.60; 2.94 3.00 16.67; 5.88 4.12 15.69; 2.93 5.43 16.16; 2.94 1.35 15.65; 4.41 1.34 6.00; 5.88 5.75 7.38; 4.41 1.34 8.76; 5.88 5.76 10.14; 4.40 1.33 11.53; 5.88 5.76 12.92; 4.32 1.36 14.21; 1.47 1.34 6.00; 2.94 5.75 7.38; 1.47 1.34 8.76; 2.94 5.75 10.14; 1.48 1.33 11.53; 2.94 5.69 12.91; 1.56 1.36 14.21; 4.41 4.28 6.00; 5.88 2.81 7.38; 4.41 4.28 8.76; 5.88 2.81 10.14; 4.43 4.29 11.52; 5.88 2.81 12.90; 4.52 4.26 14.36; 1.47 4.28 6.00; 2.94 2.81 7.38; 1.47 4.28 8.76; 2.94 2.81 10.14; 1.45 4.29 11.52; 2.94 2.87 12.88; 1.35 4.26 14.36"}, "notes_on_the_results": {"warnings": ["At the interface, 1 O of the film's atoms lost at least half of their bonds within it."]}, "run_times": ["structure search with the learned potential PET-MAD and D3 (105 atoms): 428 s on 16 vCPUs (AMD EPYC).", "r²SCAN+rVV10 relaxation of the stack in our DFT code (105 atoms): 699 s on 32 vCPUs (AMD EPYC).", "r²SCAN+rVV10 gating of the stack with frozen ions in our DFT code, 2 runs (105 atoms): 904 to 1,123 s each on 32 vCPUs (AMD EPYC).", "r²SCAN+rVV10 dielectric response of the bulk crystal in our DFT code (14 atoms): 44 s on 16 vCPUs (AMD EPYC)."]}